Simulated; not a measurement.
{"formula": "GaAlP2", "space_group": "I-42d", "property": "infrared spectrum", "method": {"name": "r²SCAN, from the harmonic vibrations at Γ and the Born charges", "program": "dft", "known_error": "In our tests of r²SCAN on 200 measured infrared and Raman lines of 41 crystals, half of the frequencies were within 1.6% and nine in ten within 7%, soft ones worst, but no intensity was compared with a measurement."}, "notes": ["By symmetry, the optical modes are A1 + 3B1, seen in Raman spectra alone; 3B2 + 6E, seen in both Raman and infrared spectra; and 2A2, seen in neither.", "Only a few kinds of bond are examined in naming a mode's motion, so it may also stretch others.", "The lines are at their harmonic, transverse frequencies. Stability away from Γ wasn't calculated. Intensities are areas, averaged over directions and for a mole of the formula as it's written. A relative one has the largest as 100, and is null where symmetry forbids the line. Brackets give the direction of the field that is absorbed. Only the main shares of the kinetic energy are given.", "The remaining notes are on the crystal's structure and ground state.", "The gap in r²SCAN is typically 20 to 30% too narrow, by our tests."], "values": {"infrared_active_lines": 9, "strongest_line_cm-1": 434, "its_intensity_km_per_mol": 747, "total_intensity_km_per_mol": 1654, "highest_polar_longitudinal_frequency_cm-1": 476, "lines": [{"frequency_cm-1": 121, "symmetry": "E (⊥ c)", "relative_intensity": 0, "raman_active": true, "kinetic_energy": "Ga 68%, P 23%"}, {"frequency_cm-1": 146, "symmetry": "B1", "relative_intensity": null, "raman_active": true, "kinetic_energy": "Ga 68%, P 17%, Al 15%"}, {"frequency_cm-1": 156, "symmetry": "B2 (∥ c)", "relative_intensity": 0, "raman_active": true, "kinetic_energy": "Ga 37%, Al 35%, P 28%"}, {"frequency_cm-1": 185, "symmetry": "E (⊥ c)", "relative_intensity": 1, "raman_active": true, "kinetic_energy": "P 40%, Al 38%, Ga 22%"}, {"frequency_cm-1": 274, "symmetry": "E (⊥ c)", "relative_intensity": 5, "raman_active": true, "kinetic_energy": "Ga 44%, Al 33%, P 23%", "motion": "stretches Ga–P"}, {"frequency_cm-1": 323, "symmetry": "B1", "relative_intensity": null, "raman_active": true, "kinetic_energy": "Al 35%, P 33%, Ga 32%", "motion": "stretches Ga–P"}, {"frequency_cm-1": 328, "symmetry": "A2", "relative_intensity": null, "raman_active": false, "kinetic_energy": "P 100%", "motion": "stretches Ga–P"}, {"frequency_cm-1": 329, "symmetry": "A1", "relative_intensity": null, "raman_active": true, "kinetic_energy": "P 100%"}, {"frequency_cm-1": 352, "symmetry": "E (⊥ c)", "relative_intensity": 19, "raman_active": true, "kinetic_energy": "P 80%, Ga 20%", "motion": "stretches Ga–P"}, {"frequency_cm-1": 365, "symmetry": "A2", "relative_intensity": null, "raman_active": false, "kinetic_energy": "P 100%"}, {"frequency_cm-1": 369, "symmetry": "B2 (∥ c)", "relative_intensity": 30, "raman_active": true, "kinetic_energy": "P 79%, Ga 19%", "motion": "stretches Ga–P"}, {"frequency_cm-1": 408, "symmetry": "E (⊥ c)", "relative_intensity": 24, "raman_active": true, "kinetic_energy": "Al 51%, P 48%", "motion": "stretches Al–P"}, {"frequency_cm-1": 434, "symmetry": "E (⊥ c)", "relative_intensity": 100, "raman_active": true, "kinetic_energy": "Al 52%, P 47%", "motion": "stretches Al–P"}, {"frequency_cm-1": 435, "symmetry": "B1", "relative_intensity": null, "raman_active": true, "kinetic_energy": "P 50%, Al 50%", "motion": "stretches Al–P"}, {"frequency_cm-1": 445, "symmetry": "B2 (∥ c)", "relative_intensity": 42, "raman_active": true, "kinetic_energy": "P 55%, Al 45%", "motion": "stretches Al–P"}]}, "structure": {"cell": {"a": 5.465, "c": 10.935}, "sites": [["Ga", "4a", 0, 0, 0], ["Al", "4b", 0, 0, 0.5], ["P", "8d", 0.2496, 0.25, 0.125]], "relaxed_in": "r²SCAN", "starting_structure": "a calculated one from the Alexandria database"}, "ground_state": {"method": "r²SCAN", "program": "dft", "energy_above_hull_meV_per_atom": 4, "magnetic_order": "none"}, "notes_on_the_results": {"notes": ["The Born charges, as means over directions and each element's atoms, are 2.21 for Ga, 2.20 for Al and −2.21 for P."]}, "run_times": {"this_property": ["r²SCAN DFPT Γ-point phonons, permittivity and Born charges with their ground state (8 atoms, 5×5×5 k-mesh, further k-points of its own for the field's response): 27 s on 16 vCPUs (AMD EPYC)."]}}